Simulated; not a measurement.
{"formula": "Sr2ZnWO6", "space_group": "I4/m", "property": "dielectric response", "method": {"name": "r²SCAN perturbation theory, at 0 K", "program": "dft", "known_error": "In our tests against measurements, in r²SCAN, electronic permittivities under 5, in transition metals' compounds, were typically 10% off (4 crystals), and static ones from 20 to 40 were 16% off (20, mostly measured at room temperature)."}, "notes": ["The indices and the reflectance, at normal incidence, hold well below the gap and above the vibrations, and the polarisability is by Clausius and Mossotti's relation. A single permittivity is a mean over directions, and the single index and the reflectance follow from the mean electronic permittivity. The principal indices are listed lowest first, and the birefringence is their spread.", "Tensors have x along a and y in the plane of a and b, and a Born tensor is that of the atom at its site's listed position, with a row for each direction of the field. An element's sites are numbered in the structure's order.", "The listed frequencies are harmonic, at Γ and transverse, with each degenerate set given once. Stability away from Γ wasn't calculated.", "The values leave out spin–orbit coupling.", "The remaining notes are on the crystal's structure and ground state.", "In a wide-gap oxide of Ti, V, Nb, Ta, Mo or W, the gap in r²SCAN is typically 0 to 15% below the measured edge of absorption, by our tests."], "caution": "Some of these results are doubtful; see the notes after them.", "structure": {"cell": {"a": 5.575, "c": 8.031}, "sites": [["Sr", "4d", 0, 0.5, 0.25], ["Zn", "2a", 0, 0, 0], ["W", "2b", 0, 0, 0.5], ["O", "4e", 0, 0, 0.2608], ["O", "8h", 0.2187, 0.3024, 0]], "relaxed_in": "r²SCAN", "starting_structure": "a calculated one from the Materials Project"}, "values": {"static_permittivity": 28.5, "electronic_permittivity": 4.4, "ionic_permittivity": 24.1, "refractive_index": 2.1, "principal_refractive_indices": [2.094, 2.094, 2.102], "birefringence": 0.008, "reflectance_below_the_gap": 0.125, "electronic_polarisability_Å3_per_formula_unit": 15.8, "static_permittivity_tensor": [[30.2, 0, 0], [0, 30.2, 0], [0, 0, 25.0]], "electronic_permittivity_tensor": [[4.38, 0, 0], [0, 4.38, 0], [0, 0, 4.42]], "born_charges_e": [{"site": "Sr", "mean": 2.55, "tensor": [[2.49, -0.07, 0], [0.07, 2.49, 0], [0, 0, 2.67]]}, {"site": "Zn", "mean": 3.07, "tensor": [[3.06, 0.27, 0], [-0.27, 3.06, 0], [0, 0, 3.08]]}, {"site": "W", "mean": 7.22, "tensor": [[7.25, -0.02, 0], [0.02, 7.25, 0], [0, 0, 7.17]]}, {"site": "O1", "mean": -2.56, "tensor": [[-1.78, -0.05, 0], [0.05, -1.78, 0], [0, 0, -4.11]]}, {"site": "O2", "mean": -2.57, "tensor": [[-3.34, -1.13, 0], [-1.12, -2.52, 0], [0, 0, -1.84]]}], "infrared_active_frequencies_cm-1": [127, 154, 177, 180, 243, 297, 298, 612, 614], "permittivity_that_each_adds": [7.0, 0.65, 6.27, 3.91, 0.0, 3.03, 1.9, 0.9, 0.41], "other_optical_frequencies_cm-1": [16, 139, 145, 186, 267, 441, 445, 575, 576, 846], "highest_polar_longitudinal_frequency_cm-1": 751}, "measured": ["Measured on Sr2ZnWO6 (P21/c): highest zone-centre phonon 855 cm⁻¹ (powder, Raman).", "Measured on Sr(Zn0.5W0.5)O3 (alloy, P21/c): static permittivity 27.5 (ceramic, at 7.0 GHz)."], "ground_state": {"method": "r²SCAN", "program": "dft", "energy_above_hull_meV_per_atom": 0, "magnetic_order": "none"}, "notes_on_the_results": {"notes": ["Of the 24.1 that the ions add to the mean permittivity, 7.00 comes from the vibration at 127 cm⁻¹ (kinetic energy 64% Sr, 18% O and 16% W), 6.27 from that at 177 cm⁻¹ (74% Zn and 23% O) and 3.91 from that at 180 cm⁻¹ (69% Zn and 25% O). The polar vibrations' mean frequency, weighted by what each adds and taken over inverse squares, is 169 cm⁻¹.", "The lowest optical vibration's kinetic energy is 92% O, and the highest one's 100% O.", "The lowest frequency is too near zero to tell whether the crystal would distort, since for such a vibration a real one under 20 cm⁻¹ can't be told from an imaginary one.", "The structure's symmetry forbids piezoelectricity."]}, "run_times": {"this_property": ["r²SCAN DFPT Γ-point phonons, permittivity and Born charges with their ground state (10 atoms, 4×4×4 k-mesh, 4×4×4 k-mesh for the field's response in a reduced basis): 70 s on 16 vCPUs (AMD EPYC)."]}}